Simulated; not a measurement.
{"formula": "CdIn2S4", "space_group": "Fd-3m", "property": "a U for most anions' p and metals' d shells, and the gap", "method": {"name": "ACBN0, starting from the crystal as relaxed in r²SCAN", "program": "Octopus 16.4; Quantum ESPRESSO 7.5", "run_in": "PBEsol+U by ACBN0", "as_run": ["Octopus calculated a U, less its J, for each shell below, from its own orbitals and occupations by ACBN0, self-consistently in PBEsol, without spin or spin–orbit coupling and with no atom moved."], "by_quantity": ["band gap: PBEsol with ACBN0's U's"], "in_general": "ACBN0 gives most anions' p shells and most metals' filled or filling d shells a U, from their Hartree–Fock energy, self-consistently in PBEsol without spin–orbit coupling. Its orbitals aren't orthogonalised, which can change gaps by 1 eV. A magnet starts from its ground state's order, and its orbitals' states aren't searched. On 67 crystals, four magnetic, our tests missed measured gaps by 0.5 eV on average, and by up to 2.4. Octopus calculates the U's and the bands, and Quantum ESPRESSO checks the gap with the same U's. Our own scripts read the gaps from them.", "caveats": ["It is calculated as a normal spinel, with all the Cd on the tetrahedral sites. Real samples can be partly inverted."]}, "notes": ["Octopus calculated a U, less its J, for each shell below, from its own orbitals and occupations by ACBN0, self-consistently in PBEsol, without spin or spin–orbit coupling and with no atom moved.", "Hubbard U: Cd 4d 6.77, In 4d 16.00 and S 3p 4.77 eV. No other shell gets one. A state counts towards a U by its share on that shell, so the U is smaller, often by half, where the shell's band mixes with another.", "The band edges were sought on the k-mesh, and at the ground state's own edges and nearest valleys."], "values": {"band_gap_by_ACBN0_in_eV": 2.41, "mean_U_of_the_most_electronegative_anion's_p_shell_by_ACBN0_in_eV": 4.8}, "structure": {"origin_choice": 2, "cell": {"a": 10.918}, "sites": [["Cd", "8a", 0.125, 0.125, 0.125], ["In", "16d", 0.5, 0.5, 0.5], ["S", "32e", 0.2595, 0.2595, 0.2595]], "relaxed_in": "r²SCAN", "starting_structure": "a measured one from the Crystallography Open Database"}, "notes_on_the_results": {"notes": ["Band gap: those U's give 2.41 eV (Quantum ESPRESSO, which checks it, gives 2.44 eV). It is indirect, and the least direct one is 2.58 eV. In plain PBEsol, on the same structure, the gap is 1.05 eV."]}, "run_times": {"this_calculation": ["Octopus, PBEsol ACBN0 self-consistent DFT+U ground state with a second run without U (14 atoms, 2×2×2 k-mesh, 46×46×46 real-space grid): 24 min on 16 vCPUs (Intel Xeon)."]}}